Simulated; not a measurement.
{"material": "Cr₃Ga on AlSb(001)", "family": "metallic compounds on III–V and II–VI semiconductors", "design": {"semiconductor": "AlSb", "face": "(001)", "contact": "Cr3Ga"}, "name": "Cr₃Ga on AlSb(001)", "semiconductor": "AlSb", "semiconductor_face": "(001)", "contact": "Cr3Ga", "contact_structure": "relaxed from COD 1524415", "contact_space_group": "Pm-3n", "spin": "none, so any magnetic order is left out", "terminating_element": null, "segregated_element": null, "method": "Periodic cells of alternating semiconductor and contact, each with two interfaces and its own orientation of the contact, which takes the strain. The learned potential PET-MAD chose each cell's endings and arrangement. Our DFT code then relaxed all but the semiconductor's middle in r²SCAN (PAW, 480 eV). A barrier joins r²SCAN's Fermi level to the bulk's HSE06 band edges through the electrostatic potential in that middle, with spin–orbit coupling in the valence edge. It and the interface energy are means of the cell's two interfaces. The interface energy is against the bulk semiconductor and the strained contact, whose strain energy is the learned potential's, at the chemical potentials given, which are in the middle of any range that is left free, and against the pure element for any added atoms. That with no reservoir has each cell at the potentials that favour it least, of those that the two crystals allow. A relaxation has settled once its forces are under 0.12 eV/Å and the next step promises under 0.03 eV, or once they are under 0.35 eV/Å and two steps have gained under 0.03 eV.", "check_against_measurements": {"summary": "This method failed its comparison with measurements on such contacts. Against 47 published barriers of cleanly laid contacts on III–V crystals, nearly all pure metals and two on an antimony-covered face, it was 0.30 eV off (root mean square), and 0.19 eV too low on average. The difference between two contacts on one crystal was 0.22 eV off, which is worse than the 0.17 eV of predicting none, though the difference between two semiconductors under one metal did beat that. These compounds, the ordered alloys and interface energies are unchecked. So these values are this method's, and aren't known to be a real contact's.", "properties": {}}, "notes": ["with one cell, the barrier is that of the arrangement found, and another search could give a different one", "every interface is clean and at 0 K; the search lets the outer 3 to 4 Å of each crystal mix, which for a reactive metal can take up most or all of the contact, as that may be only 11 Å thick", "the search is short and can miss the lowest arrangement, and the barriers have no image lowering or band bending", "the k-mesh is shifted to leave out the zone's centre, so states at a band's very edge aren't sampled; a negative barrier means that the Fermi level lies in the band, and its size is rough", "VASP supplied the band edges' small steps from the k-mesh to the true extrema, and the spin–orbit shift"], "electron_barrier_eV": 0.72, "hole_barrier_eV": 0.85, "hse06_band_gap_eV": 1.57, "interface_energy_J_per_m2": 1.72, "interface_energy_with_no_reservoir_J_per_m2": 1.85, "values_are": "means over the cells", "cells_without_a_result": 0, "barrier_standard_error_eV": 0.14, "barrier_standard_error_is": "from the 0.14 eV by which such a contact's cells usually scatter", "chemical_potentials_against_the_elements_eV": {"Al": -0.27, "Sb": -0.27, "Cr": -0.03, "Ga": -0.1}, "cells": [{"contact_face": "(100)", "contact_strains_percent": [-4.0, -4.0], "area_angstrom2": 38.2, "formula": "Al18Cr34Ga12Sb16", "electron_barrier_eV": 0.72, "hole_barrier_eV": 0.85, "interface_energy_J_per_m2": 1.72, "k_mesh": [4, 4, 1], "largest_force_eV_per_angstrom": 0.058, "relaxation_settled": true, "thickest_mixed_layer_angstrom": 0.0, "contact_atoms": 46, "contact_atoms_over_3.6_angstrom_from_the_semiconductors": 30, "structure_from_the_learned_potential": {"lattice_angstrom": [[4.37, 4.37, 0.0], [-4.37, 4.37, 0.0], [-0.464, 0.481, 39.135]], "species": ["Ga", "Ga", "Cr", "Cr", "Cr", "Cr", "Cr", "Cr", "Cr", "Cr", "Cr", "Cr", "Ga", "Ga", "Al", "Al", "Sb", "Sb", "Al", "Al", "Sb", "Sb", "Al", "Al", "Sb", "Sb", "Al", "Al", "Sb", "Sb", "Al", "Al", "Sb", "Sb", "Al", "Al", "Sb", "Sb", "Al", "Al", "Sb", "Sb", "Al", "Al", "Sb", "Sb", "Al", "Al", "Ga", "Ga", "Cr", "Cr", "Cr", "Cr", "Cr", "Cr", "Cr", "Cr", "Cr", "Cr", "Ga", "Ga", "Cr", "Cr", "Ga", "Ga", "Cr", "Cr", "Cr", "Cr", "Cr", "Cr", "Cr", "Cr", "Cr", "Cr", "Ga", "Ga", "Cr", "Cr"], "cartesian_positions_angstrom": [[-1.738, 4.367, -15.377], [2.632, 4.367, -15.377], [0.457, 1.132, -15.253], [0.457, 5.502, -15.253], [0.456, 3.233, -15.253], [0.456, 7.603, -15.253], [-1.713, 6.553, -14.151], [-1.713, 2.183, -14.151], [-0.692, 4.367, -13.142], [3.678, 4.367, -13.142], [-2.67, 4.368, -12.97], [1.7, 4.368, -12.97], [0.484, 2.183, -12.854], [0.484, 6.553, -12.854], [-1.685, 2.184, -11.602], [-1.685, 6.554, -11.602], [-2.194, 4.367, -10.074], [2.176, 4.367, -10.074], [4.36, 4.372, -8.497], [-0.01, 4.372, -8.498], [0.002, 2.187, -6.968], [0.002, 6.557, -6.968], [-2.185, 2.185, -5.408], [2.185, 2.185, -5.408], [-2.185, 4.37, -3.863], [2.185, 4.37, -3.863], [0.0, 0.0, -2.318], [0.0, 4.37, -2.318], [0.0, 2.185, -0.772], [0.0, 6.555, -0.772], [2.185, 6.555, 0.772], [2.185, 2.185, 0.772], [-2.185, 4.37, 2.318], [2.185, 4.37, 2.318], [0.0, 0.0, 3.863], [0.0, 4.37, 3.863], [0.0, 2.185, 5.408], [0.0, 6.555, 5.408], [-2.186, 2.179, 6.937], [2.184, 2.179, 6.937], [-2.183, 4.366, 8.498], [2.188, 4.366, 8.499], [0.002, 4.359, 10.027], [0.002, 8.729, 10.027], [0.002, 6.547, 11.601], [0.002, 2.177, 11.601], [2.189, 2.695, 13.124], [-2.181, 2.695, 13.124], [-2.179, 4.86, 14.382], [2.191, 4.86, 14.382], [0.004, 6.076, 14.501], [0.004, 1.706, 14.502], [0.004, 8.058, 14.67], [0.004, 3.688, 14.67], [2.193, 2.663, 15.678], [-2.177, 2.663, 15.678], [-1.128, 4.835, 16.782], [3.242, 4.835, 16.782], [-3.231, 4.835, 16.783], [1.139, 4.835, 16.783], [0.008, 7.01, 16.908], [0.008, 2.64, 16.908], [-2.178, 2.663, 17.985], [2.192, 2.663, 17.985], [2.19, 4.847, 19.133], [-2.18, 4.847, 19.133], [0.006, 1.6, 19.192], [0.006, 5.97, 19.192], [0.005, 3.724, 19.19], [0.005, 8.094, 19.19], [-2.178, 2.662, 20.332], [2.192, 2.662, 20.332], [3.253, 4.848, 21.476], [-1.117, 4.848, 21.476], [-3.242, 4.848, 21.475], [1.128, 4.848, 21.475], [0.007, 2.663, 21.533], [0.007, 7.034, 21.533], [-2.177, 2.663, 22.68], [2.193, 2.663, 22.68]]}, "structure_relaxed_in_r2scan": {"lattice_angstrom": [[4.37, 4.37, 0.0], [-4.37, 4.37, 0.0], [-0.403, 0.452, 39.121]], "species": ["Ga", "Ga", "Cr", "Cr", "Cr", "Cr", "Cr", "Cr", "Cr", "Cr", "Cr", "Cr", "Ga", "Ga", "Al", "Al", "Sb", "Sb", "Al", "Al", "Sb", "Sb", "Al", "Al", "Sb", "Sb", "Al", "Al", "Sb", "Sb", "Al", "Al", "Sb", "Sb", "Al", "Al", "Sb", "Sb", "Al", "Al", "Sb", "Sb", "Al", "Al", "Sb", "Sb", "Al", "Al", "Ga", "Ga", "Cr", "Cr", "Cr", "Cr", "Cr", "Cr", "Cr", "Cr", "Cr", "Cr", "Ga", "Ga", "Cr", "Cr", "Ga", "Ga", "Cr", "Cr", "Cr", "Cr", "Cr", "Cr", "Cr", "Cr", "Cr", "Cr", "Ga", "Ga", "Cr", "Cr"], "cartesian_positions_angstrom": [[-1.826, 4.37, -15.348], [2.544, 4.37, -15.348], [0.38, 1.131, -15.261], [0.38, 5.501, -15.261], [0.38, 3.232, -15.274], [0.38, 7.603, -15.274], [-1.741, 6.556, -14.12], [-1.741, 2.186, -14.12], [-0.661, 4.372, -13.17], [3.709, 4.372, -13.17], [-2.659, 4.371, -12.862], [1.711, 4.371, -12.862], [0.48, 2.186, -12.847], [0.48, 6.556, -12.847], [-1.649, 2.18, -11.562], [-1.649, 6.55, -11.562], [-2.164, 4.364, -10.033], [2.206, 4.364, -10.033], [4.385, 4.368, -8.49], [0.014, 4.368, -8.49], [0.003, 2.183, -6.946], [0.003, 6.553, -6.946], [-2.185, 2.185, -5.408], [2.185, 2.185, -5.408], [-2.185, 4.37, -3.863], [2.185, 4.37, -3.863], [0.0, 0.0, -2.318], [0.0, 4.37, -2.318], [0.0, 2.185, -0.772], [0.0, 6.555, -0.772], [2.185, 6.555, 0.772], [2.185, 2.185, 0.772], [-2.185, 4.37, 2.318], [2.185, 4.37, 2.318], [0.0, 0.0, 3.863], [0.0, 4.37, 3.863], [0.0, 2.185, 5.408], [0.0, 6.555, 5.408], [-2.185, 2.2, 6.945], [2.185, 2.2, 6.945], [-2.185, 4.388, 8.485], [2.186, 4.388, 8.485], [0.0, 4.404, 10.028], [0.0, 8.774, 10.028], [-0.001, 6.596, 11.571], [-0.001, 2.226, 11.571], [2.188, 2.751, 13.097], [-2.182, 2.751, 13.097], [-2.172, 4.88, 14.382], [2.198, 4.88, 14.382], [0.012, 6.111, 14.4], [0.012, 1.74, 14.4], [0.014, 8.108, 14.707], [0.014, 3.738, 14.707], [2.199, 2.66, 15.657], [-2.171, 2.66, 15.657], [-1.126, 4.783, 16.81], [3.245, 4.783, 16.81], [-3.227, 4.782, 16.796], [1.143, 4.782, 16.796], [0.012, 6.947, 16.885], [0.012, 2.576, 16.885], [-2.174, 2.626, 17.978], [2.196, 2.626, 17.978], [2.194, 4.812, 19.144], [-2.176, 4.812, 19.144], [0.008, 1.547, 19.187], [0.008, 5.917, 19.187], [0.008, 3.711, 19.168], [0.008, 8.082, 19.168], [-2.182, 2.627, 20.329], [2.188, 2.627, 20.329], [3.273, 4.818, 21.49], [-1.097, 4.818, 21.49], [-3.262, 4.818, 21.471], [1.108, 4.818, 21.471], [0.004, 2.634, 21.514], [0.004, 7.004, 21.514], [-2.182, 2.636, 22.679], [2.188, 2.636, 22.679]]}}], "notes_on_the_results": {"notes": ["the search could add or remove atoms at the chemical potentials given, as if from a reservoir, and the interface energy includes what that gained; had the two crystals been their only source, with pure elements left over, the same cells would give 1.85 J/m², or less if those elements reacted in turn"]}, "run_times": ["structure search with the learned potential PET-MAD (80 atoms): 628 s on 16 vCPUs (AMD EPYC).", "r²SCAN relaxation in our DFT code (80 atoms): 135 s on 16 vCPUs (Intel Xeon).", "r²SCAN single point in our DFT code (80 atoms): 165 s on 16 vCPUs (AMD EPYC)."]}